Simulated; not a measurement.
{"formula": "RbHI", "space_group": "C2/m", "property": "Bader charges", "method": {"name": "r²SCAN+rVV10, with Bader's analysis of the density", "program": "our DFT code", "known_error": "In our tests on over 100 crystals, our DFT code's and VASP's mean charges of an element differed by 0.01 e in the median, and by about 0.3 e at most, in perchlorates, where our DFT code's match a calculation with all the electrons."}, "notes": ["A Bader charge is not an oxidation state: in a salt it's usually smaller, and in an alloy it also counts how the atoms share the space.", "Our own script averages the atoms' charges, and gives any maximum of the density on a bond between two like atoms of a non-metal or metalloid to those atoms.", "The values leave out spin–orbit coupling.", "The remaining notes are on the crystal's structure and ground state.", "The gap in r²SCAN+rVV10 is typically 20 to 30% too narrow, by our tests.", "With spin–orbit coupling a gap in r²SCAN+rVV10 is usually too narrow, so it needn't be nearer the real one than the gap without."], "values": {"mean_charges_e": {"Rb": 0.84, "H": -0.02, "I": -0.82}, "mean_basin_volumes_Å3": {"Rb": 30.8, "H": 10.0, "I": 63.4}}, "structure": {"cell": {"a": 9.024, "b": 6.983, "c": 7.295, "beta": 93.57}, "sites": [["Rb", "4i", 0.2097, 0, 0.2538], ["H", "4i", 0.4728, 0, 0.5369], ["I", "4i", 0.1902, 0, 0.7558]], "relaxed_in": "r²SCAN+rVV10", "starting_structure": "a calculated one from the Alexandria database"}, "ground_state": {"method": "r²SCAN+rVV10", "program": "our DFT code", "energy_above_hull_meV_per_atom": 43, "magnetic_order": "none"}, "notes_on_the_results": {"notes": ["The basins leave out 9% of the cell, where the density is under 0.001 electrons per bohr³."]}, "run_times": {"this_property": ["Our DFT code, r²SCAN+rVV10 single point with Bader charges (6 atoms, 192 k-points): 12 s on 4 vCPUs (AMD EPYC)."]}}